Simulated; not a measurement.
{"formula": "GeSbS", "space_group": "Pnna", "property": "Seebeck coefficient against doping and temperature", "of": {"carriers": "electrons"}, "method": {"name": "Boltzmann equation at a constant relaxation time, on HSE06's bands with spin–orbit coupling, as our own script fitted them to its levels and r²SCAN's", "program": "The DFT code and BoltzTraP2 26.3.1", "known_error": "In our only tests with gaps over 1 eV in r²SCAN, on three oxides and TiCoSb, whose gaps reach 2.2 eV, it fell short of all 14 measured coefficients, typically by a third. Our checks add no k-points between the lines that a note describes, so a value can occasionally be off by several times what they show, above all where many bands cross near an edge, as in a supercell."}, "notes": ["Each mass is that of one parabolic band with as many electrons and the same conductivity or Seebeck coefficient.", "The values without an axis are for grains of all orientations side by side.", "While one sign of carrier conducts, the coefficient depends on how the relaxation time changes with energy, and not on its length. The second set of values has scattering in proportion to the density of states, which in doped crystals missed measurements by more, nearly always falling short, and sometimes had the wrong sign.", "The highest power factor is sought among the dopings of 10¹⁷ to 10²¹ per cm³ that give the coefficient the carriers' own sign, and leave the Fermi level within 0.5 eV of the gap.", "Doping only moves the Fermi level in the static crystal's bands, which is crude at 10²¹ per cm³. Phonon drag and polarons are left out, and whether the crystal can be so doped or so heated isn't calculated.", "The remaining notes are on the crystal's structure and ground state.", "The gap in r²SCAN+rVV10 is typically 20 to 30% too narrow, by our tests."], "values": {"net_doping_per_cm3": [1e+18, 1e+19, 1e+20, 1e+21], "seebeck_coefficient_microvolt_per_K": {"300 K": [-529, -333, -158, -50], "600 K": [-635, -438, -247, -88], "900 K": [-688, -489, -294, -113]}, "seebeck_coefficient_with_scattering_by_density_of_states_microvolt_per_K": {"300 K": [-460, -265, -95, -31], "600 K": [-562, -365, -178, -60], "900 K": [-626, -428, -236, -83]}, "seebeck_coefficient_by_axis_microvolt_per_K": {"a": {"300 K": [-531, -335, -157, -35], "600 K": [-626, -429, -236, -71], "900 K": [-675, -477, -281, -100]}, "b": {"300 K": [-528, -333, -162, -56], "600 K": [-642, -444, -254, -97], "900 K": [-697, -499, -303, -122]}, "c": {"300 K": [-528, -332, -156, -56], "600 K": [-636, -438, -248, -92], "900 K": [-688, -490, -295, -112]}}, "conductivity_over_relaxation_time_1e18_per_ohm_m_s": {"300 K": [0.058, 0.58, 5.4, 37], "600 K": [0.047, 0.47, 4.5, 35], "900 K": [0.04, 0.4, 3.9, 32]}, "conductivity_over_relaxation_time_by_axis_1e18_per_ohm_m_s": {"a": {"300 K": [0.052, 0.52, 4.8, 30], "600 K": [0.041, 0.41, 3.9, 27], "900 K": [0.033, 0.33, 3.2, 24]}, "b": {"300 K": [0.057, 0.56, 5.2, 39], "600 K": [0.047, 0.47, 4.5, 38], "900 K": [0.041, 0.41, 4.1, 35]}, "c": {"300 K": [0.066, 0.66, 6.1, 42], "600 K": [0.053, 0.53, 5.1, 40], "900 K": [0.045, 0.45, 4.4, 37]}}, "undoped_seebeck_coefficient_microvolt_per_K": {"900 K": -710}, "undoped_seebeck_coefficient_with_scattering_by_density_of_states_microvolt_per_K": {"900 K": -957}, "undoped_seebeck_coefficient_by_axis_microvolt_per_K": {"a": {"900 K": -694}, "b": {"900 K": -654}, "c": {"900 K": -777}}, "undoped_conductivity_over_relaxation_time_1e18_per_ohm_m_s": {"900 K": 5.7e-05}, "undoped_conductivity_over_relaxation_time_by_axis_1e18_per_ohm_m_s": {"a": {"900 K": 4.7e-05}, "b": {"900 K": 6.1e-05}, "c": {"900 K": 6.3e-05}}, "undoped_carriers_of_each_sign_per_cm3": {"900 K": 1100000000000000.0}, "fermi_level_above_the_conduction_band_bottom_eV": {"300 K": [-0.09, -0.03, 0.05, 0.2], "600 K": [-0.25, -0.13, 0.0, 0.19], "900 K": [-0.44, -0.26, -0.07, 0.17]}, "conductivity_mass_in_electron_masses": {"300 K": [0.48, 0.49, 0.53, 0.76], "600 K": [0.6, 0.6, 0.62, 0.81], "900 K": [0.7, 0.71, 0.73, 0.88]}, "seebeck_mass_in_electron_masses": {"300 K": [1.3, 1.3, 1.4, 1.7], "600 K": [1.5, 1.5, 1.5, 1.6], "900 K": [1.5, 1.5, 1.5, 1.4]}, "highest_power_factor_over_relaxation_time_1e10_W_per_m_K2_s": {"300 K": 14, "600 K": 35, "900 K": 48}, "doping_at_that_power_factor_per_cm3": {"300 K": 2e+20, "600 K": 4e+20, "900 K": 5e+20}, "seebeck_coefficient_at_that_power_factor_microvolt_per_K": {"300 K": -120, "600 K": -152, "900 K": -171}, "gap_of_these_bands_eV": 2.01}, "structure": {"cell": {"a": 5.291, "b": 10.404, "c": 12.58}, "sites": [["Ge", "4c", 0.25, 0, 0.2489], ["Ge", "4d", 0.6685, 0.25, 0.25], ["Sb", "8e", 0.0779, 0.6053, 0.8856], ["S", "8e", 0.077, 0.6405, 0.3646]], "relaxed_in": "r²SCAN+rVV10", "starting_structure": "a guess, made by putting other elements into a known structure and scaling its cell"}, "ground_state": {"method": "r²SCAN+rVV10", "program": "dft", "energy_above_hull_meV_per_atom": 15, "magnetic_order": "none"}, "notes_on_the_results": {"notes": ["The bands are r²SCAN's, corrected by a fit to HSE06's own levels at 34 k-points. Near the edges the fit misses a point that is left out of it by about 5 meV, on average.", "The bands have a gap of 2.01 eV, against a gap of 1.65 eV in r²SCAN with spin–orbit coupling.", "The sums count the calculated bands' states within 1.2 eV of the band edges, with BoltzTraP2's limit on the Fermi function's argument (fd._FD_XMAX) set to 60. For the second set, our script finds the mean squared velocity at each energy in bins of 0.005 meV, on up to eight randomly shifted k-meshes.", "BoltzTraP2 interpolated the bands from 1,157 k-points that symmetry leaves distinct, and misses further points near the edges by about 1 meV. The crystal's lattice planes lie up to 12.6 Å apart, so each k-point near a band edge was put on a line of 16 across the zone, at right angles to those planes. As a check, the sums were repeated with lines of half as many, and with a Fourier series that is smoother from one line to the next, each time with other random shifts. That changes the given tables of Seebeck coefficients and conductivities by 1% or less, with a coefficient's size taken as at least 86 μV/K and at most 500.", "The undoped values hang on the gap, and the coefficient above all on the assumption that electrons and holes have the same relaxation time. At 900 K they hold only for a perfect crystal, since a real one's defects can outnumber so few carriers. At 300 and 600 K so few carriers cross the gap that they aren't given."]}, "run_times": {"this_property": ["r²SCAN single point (24 atoms, 16 k-points): 19 s on 4 vCPUs (AMD EPYC).", "r²SCAN single point (24 atoms, 60 k-points): 14 s on 16 vCPUs (AMD EPYC).", "r²SCAN single point with band energies, 3 runs (24 atoms, 16 k-points): from 12 s (bands at 10 k-points) to 18 s (bands at 45 k-points) on 16 vCPUs (AMD EPYC), summing to 44 s.", "r²SCAN+SOC single point with band energies, 12 runs (24 atoms, 16 k-points): from 14 s (bands at 4 k-points) to 2.0 min (bands at 51 k-points) on 16 vCPUs, summing to 14 min.", "Gaussian-process model of a hybrid's correction to the bands, 3 runs: 3 s each on 4 vCPUs (AMD EPYC), summing to 9 s.", "HSE06+SOC single point with band energies, 5 runs (24 atoms, 6 k-points, bands at 6 k-points, light settings): 2.5 to 5.7 min each on 32 vCPUs (Intel Xeon), summing to 19 min.", "r²SCAN+SOC single point with band energies, 15 runs (24 atoms, 16 k-points): from 90 s to 9.0 min (both of those: bands at 53 k-points) on 16 vCPUs (Intel Xeon), summing to 53 min.", "BoltzTraP2, band interpolation and Boltzmann transport, 3 runs (24 atoms, 22 bands): from 27 s to 33 s (both of those: 1,157 irreducible k-points) on 4 vCPUs (AMD EPYC), summing to 88 s.", "Together these used 29 vCPU-hours."]}}